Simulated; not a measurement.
{"formula": "La2Ir3Al", "space_group": "R-3m", "property": "electric field gradients and quadrupole couplings", "method": {"name": "r²SCAN", "program": "dft", "known_error": "These runs use's own PAW data, which differ from the ground state's."}, "notes": ["The gradients are for atoms at rest. Vzz is the tensor's principal value of largest size. A coupling is the size of eQVzz/h, for the isotope's tabulated quadrupole moment Q (Stone, IAEA, INDC(NDS)-0833, 2021).", "Spin–orbit coupling is left out, which can move the gradients at and beside Ir. In our tests it moved some heavy elements' by next to nothing, and Bi's in Bi₂Se₃ by over half."], "caution": "Some of these results are doubtful; see the notes after them.", "structure": {"cell": {"a": 5.746, "c": 12.072}, "sites": [["La", "6c", 0, 0, 0.3704], ["Ir", "9d", 0.5, 0, 0.5], ["Al", "3a", 0, 0, 0]], "relaxed_in": "r²SCAN", "starting_structure": "a calculated one from the Alexandria database"}, "values": {"sites": {"La": {"Vzz_1e21_V_per_m2": 8.63, "asymmetry": 0.0, "isotope": "139La", "quadrupole_coupling_size_MHz": 43.0, "highest_NQR_line_MHz": 9.21}, "Ir": {"Vzz_1e21_V_per_m2": 32.5, "asymmetry": 0.56, "Vzz_axis": "at 56° to its shortest bond (to Al)", "isotope": "191Ir", "quadrupole_coupling_size_MHz": 642, "highest_NQR_line_MHz": 337}, "Al": {"Vzz_1e21_V_per_m2": -2.4, "asymmetry": 0.0, "isotope": "27Al", "quadrupole_coupling_size_MHz": 8.51, "highest_NQR_line_MHz": 2.55}}}, "ground_state": {"method": "r²SCAN", "program": "dft", "energy_above_hull_meV_per_atom": 13, "magnetic_order": "none"}, "notes_on_the_results": {"notes": ["By Löwdin's projections in the DFT code, Ir's d orbitals hold 8.08 electrons, and dxy + dx²−y² − (dxz + dyz)/2 − dz² is −0.12, with z along the axis of Vzz. These counts move charge from anions to cations, so they compare only between sites with like neighbours, and to about 0.03 electron. A positive imbalance makes Vzz more positive, but uneven p orbitals, which aren't counted, often outweigh it.", "The gradient at Ir is less sure than the known error says.", "At La and Al, a coarser mesh of k-points may change the gradient by up to a quarter, or by 0.04 × 10²¹ V/m² where it is small."]}, "run_times": {"this_property": ["r²SCAN single point with electric field gradients (6 atoms, 16×16×16 k-mesh): 1.8 min on 4 vCPUs (Intel Xeon).", "r²SCAN single point with electric field gradients on a coarser k-mesh as a check (6 atoms, 12×12×12 k-mesh): 38 s on 4 vCPUs (Intel Xeon).", "r²SCAN single point (6 atoms, 784 k-points): 15 s on 4 vCPUs (AMD EPYC).", "Together these used 11 vCPU-minutes."]}}